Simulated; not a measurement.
{"formula": "La2FeCrO6", "space_group": "P2_1/c", "property": "electronic permittivity and Born charges", "method": {"name": "HSE06 perturbation theory, with the ions held, on the structure from r²SCAN+U (U = 2.5 eV on Fe and 1 eV on Cr), in its magnetic order", "program": "dft", "known_error": "In our tests of HSE06 on 15 magnetic insulators, beside four in which it gave no value or didn't finish, the electronic permittivity was typically 6% from the measured one, and no crystal's mean error was much over 10%, except in two compounds of Eu, whose values were 20 and 51% too high."}, "notes": ["The indices and the reflectance, at normal incidence, hold well below the gap and above the vibrations, and the polarisability is by Clausius and Mossotti's relation. A single permittivity is a mean over directions, and the single index and the reflectance follow from the mean electronic permittivity. The principal indices are listed lowest first, and the birefringence is their spread.", "Tensors have x along a and y in the plane of a and b, and a Born tensor is that of the atom at its site's listed position, with a row for each direction of the field. An element's sites are numbered in the structure's order.", "The structure's stability wasn't tested in HSE06.", "The remaining notes are on the crystal's structure and ground state.", "In our tests on oxides, the gap in r²SCAN with a U missed measured ones by 0.5 eV on average, and was about as often too wide as too narrow.", "r²SCAN+U can choose the wrong magnetic order, or give one to a crystal that really has none."], "values": {"electronic_permittivity": 5.13, "refractive_index": 2.26, "principal_refractive_indices": [2.254, 2.259, 2.281], "birefringence": 0.026, "reflectance_below_the_gap": 0.15, "electronic_polarisability_Å3_per_formula_unit": 16.6, "electronic_permittivity_tensor": [[5.2, 0, 0], [0, 5.1, 0], [0, 0, 5.08]], "born_charges_e": [{"site": "La", "mean": 4.25, "tensor": [[4.43, 0.26, -0.02], [0.16, 4.19, 0.02], [0.02, -0.01, 4.12]]}, {"site": "Fe", "mean": 4.24, "tensor": [[4.29, 0.13, -0.17], [-0.01, 4.18, 0.08], [0.04, 0.04, 4.24]]}, {"site": "Cr", "mean": 3.31, "tensor": [[3.35, 0.08, 0.08], [0.05, 3.27, -0.08], [0.04, -0.02, 3.32]]}, {"site": "O1", "mean": -2.68, "tensor": [[-2.89, 0.59, 0.04], [0.57, -2.9, -0.12], [-0.02, -0.11, -2.23]]}, {"site": "O2", "mean": -2.67, "tensor": [[-2.87, -0.56, 0], [-0.6, -2.9, -0.08], [-0.02, -0.14, -2.23]]}, {"site": "O3", "mean": -2.68, "tensor": [[-2.49, 0.17, 0.03], [0.16, -2.11, 0.02], [-0.02, -0.02, -3.43]]}]}, "structure": {"cell": {"a": 5.539, "b": 5.546, "c": 9.59, "beta": 125.31}, "sites": [["La", "4e", 0.2438, 0.0298, 0.7501], ["Fe", "2a", 0, 0, 0], ["Cr", "2d", 0.5, 0, 0.5], ["O", "4e", 0.1805, 0.2153, 0.4605], ["O", "4e", 0.2454, 0.7194, 0.4605], ["O", "4e", 0.3262, 0.0137, 0.2522]], "relaxed_in": "r²SCAN+U (U = 2.5 eV on Fe and 1 eV on Cr)", "starting_structure": "a calculated one from the Materials Project"}, "ground_state": {"method": "r²SCAN+U", "program": "dft", "energy_above_hull_meV_per_atom": 9, "magnetic_order": "ferrimagnetic"}, "run_times": {"this_property": ["HSE06 single point (20 atoms, 24 k-points, spin-polarised): 58 s on 16 vCPUs (Intel Xeon).", "HSE06 DFPT permittivity and Born charges with their ground state (20 atoms, 24 k-points, further k-points of its own for the field's response, spin-polarised): 5.7 min on 32 vCPUs (Intel Xeon).", "Together these used 3.3 vCPU-hours."]}}